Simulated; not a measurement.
{"formula": "Na2NiCl5", "space_group": "P2_1/m", "property": "magnetic ordering temperature, exchange couplings and magnons", "method": {"name": "r²SCAN+U+rVV10 (U = 2.4 eV on Ni) fit to collinear orders' energies, with a classical Monte Carlo", "program": "The DFT code and UppASD 6.0.2", "known_error": "On oxides and fluorides with a U it was mostly too low, and came within a quarter of the measured ordering temperature for 7 of 9 in our first test but only 1 of 11 in a second, where it gave 0.1 to 2 times the measured one, and it was far too high for a ferromagnetic iodide."}, "notes": ["These values belong to the calculated collinear order, which may well not be the real one, and another order would have others.", "The couplings are from the energies of collinear orders, with the relaxed crystal held. 14 runs were made, in cells of up to 64 atoms. The k-meshes have 16 to 36 points.", "The model leaves out anisotropy, which can hold a collinear order against a small gain.", "The Curie–Weiss temperature is much rougher than an ordering temperature, and can have the wrong sign where couplings compete.", "A coupling's neighbours are the number of such pairs that an atom of its first site has, on average.", "With the same couplings, quantum spins S would have mean-field and Curie–Weiss temperatures (S + 1)/S times as large as these classical ones.", "With a U the couplings and magnons may still be too strong. Classical spins order too low, which can hide that in the temperature.", "The remaining notes are on the crystal's structure and ground state.", "In our tests on five chlorides and bromides, the gap in r²SCAN with a U was up to 1.5 eV too narrow.", "r²SCAN+U+rVV10 can choose the wrong magnetic order, or give one to a crystal that really has none."], "caution": "Some of these results are doubtful; see the notes after them.", "values": {"neel_temperature_K": null, "mean_field_temperature_K": null, "curie_weiss_temperature_K": -156, "model_keeps_the_order": false, "magnon_bandwidth_meV": null, "mean_spins_with_what_they_induce_μB": {"Ni": 1.0}, "chief_couplings": [{"pair": "Ni–Ni", "distance_Å": 5.36, "neighbours": 2, "spins": "opposed", "J_meV": -20.2}, {"pair": "Ni–Ni", "distance_Å": 6.6, "neighbours": 2, "spins": "opposed", "J_meV": -0.17}, {"pair": "Ni–Ni", "distance_Å": 6.6, "neighbours": 2, "spins": "opposed", "J_meV": 0.1}, {"pair": "Ni–Ni", "distance_Å": 7.4, "neighbours": 2, "spins": "parallel", "J_meV": -0.34}, {"pair": "Ni–Ni", "distance_Å": 9.04, "neighbours": 2, "spins": "opposed", "J_meV": 0.45}]}, "structure": {"cell": {"a": 5.357, "b": 11.757, "c": 6.601, "beta": 110.31}, "sites": [["Na", "4f", 0.1763, 0.0803, 0.3325], ["Ni", "2e", 0.8294, 0.25, 0.6374], ["Cl", "2e", 0.2776, 0.25, 0.6245], ["Cl", "4f", 0.0901, 0.6188, 0.1082], ["Cl", "4f", 0.3044, 0.6131, 0.6178]], "relaxed_in": "r²SCAN+U+rVV10 (U = 2.4 eV on Ni)", "starting_structure": "a calculated one from the Alexandria database"}, "ground_state": {"method": "r²SCAN+U+rVV10", "program": "dft", "energy_above_hull_meV_per_atom": 137, "magnetic_order": "antiferromagnetic"}, "notes_on_the_results": {"notes": ["They are fitted to E = −Σ J e·e over pairs of unit vectors, so a positive J favours parallel spins. There are 7 couplings, out to 9.0 Å, which take in those of longer bonds. Of the couplings, 2 are too small to tell from none, and taken as none. The fit misses the energies by 0.03 meV per spin, where those energies span 42 meV per spin. One of the orders lies 1.8 meV per spin below the calculated order.", "All of one atom's couplings add up to: Ni +39.0 meV. In such a sum each counts as positive where it favours this order. In the model, parallel spins lie 40 meV per spin above this order, with the structure held.", "Cooled in UppASD, the model ends in another collinear order, 1.8 meV per spin below this order. That gain is 8.4% of the cooled state's energy. In that state the Ni–Ni pairs at 7.40 Å that are parallel in this order have a mean cosine of −1.00, and the Ni–Ni pairs at 9.04 Å that are opposed in this order have a mean cosine of +1.00.", "In a classical Monte Carlo (UppASD) the cooled state orders at 46 K, against 165 K in mean field. Since that state isn't the collinear order that was calculated, neither of its temperatures is given as a value. In one direction the order has next to no stiffness, so the Monte Carlo's figure depends much on the shape of the sample that was simulated, and isn't given as a value.", "The remaining notes are on the crystal's structure and ground state.", "The crystal's relaxation began in space group Cmcm with 16 atoms in the primitive cell, and didn't keep that symmetry.", "In rougher runs, whose k-points may differ, another magnetic order lies only 1.0 meV per Ni above the one that is given, and has a gap in r²SCAN+U+rVV10 that is about 0.3 eV wider."]}, "run_times": {"this_property": ["r²SCAN+U+rVV10 single point, 14 runs (spin-polarised): from 23 s (32 atoms, 36 k-points) to 83 s (64 atoms, 18 k-points) on 16 vCPUs, summing to 11 min.", "UppASD, classical Heisenberg Monte Carlo temperature scan with the model's ground state (4 spins and 20 couplings per cell, supercells of some thousands of spins): 46 s on 16 vCPUs (AMD EPYC).", "Together these used 3.1 vCPU-hours."]}}